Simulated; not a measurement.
{"series": "Capture at the (+3/+2) level of interstitials in monoclinic ZrO₂", "what_changes": "the atom that is put in", "about": "These values are gathered from the members' own records, and the series may have further members that aren't given here. A pair of members is compared in the methods that have both. The methods disagree on it if two put it in opposite orders, each by more than any stated margin, and it's otherwise too close to tell if one is within that margin. Signs are counted likewise. A percentage is null where the mean size is within the margin. Agreement between methods doesn't show that they're right.", "quantities": [{"quantity": "the level above the valence band, in eV", "methods_and_checks": ["DFT, in supercells of 120 to 224 sites, with the screened hybrid HSE06, r²SCAN with 1/ε∞ of exact exchange (DD-r²SCAN), the middle-range hybrid HISS and plain r²SCAN. Each has its own band edges and its own curves, along the line between the two charges' minima. A small v is a vacancy. HSE06's levels passed their lab check, missing 55 measured ones, mostly in Si, Ge and GaN, by 0.13 eV on average (10% of the gap), while HISS's and r²SCAN's failed it. HSE06's differences within a host missed by 0.14 eV, nearly their own mean size, its only three in oxides were about 0.4 eV too shallow, and no gate oxide or silicon nitride was checked."], "members": [{"member": "N_i", "HSE06": 1.2, "DD-r²SCAN": 1.38, "HISS": 1.54, "r²SCAN": 0.47}, {"member": "Zr_i", "HSE06": 3.68, "DD-r²SCAN": 4.16, "HISS": 4.41, "r²SCAN": 2.85}], "agreement": {"margin": 0.03, "all methods": {"on_each_member's_sign": {"agree": 2, "disagree": 0}, "on_each_pair's_order": {"agree": 1, "disagree": 0}}, "DD-r²SCAN against HSE06": {"on_each_member's_sign": {"agree": 2, "disagree": 0}, "on_each_pair's_order": {"agree": 1, "disagree": 0}, "mean_difference": 0.33, "mean_absolute_difference_as_percent_of_the_mean_size": 13.5, "mean_absolute_difference_in_changes_between_members_as_percent_of_their_mean_size": 12.1}, "HISS against HSE06": {"on_each_member's_sign": {"agree": 2, "disagree": 0}, "on_each_pair's_order": {"agree": 1, "disagree": 0}, "mean_difference": 0.535, "mean_absolute_difference_as_percent_of_the_mean_size": 21.9, "mean_absolute_difference_in_changes_between_members_as_percent_of_their_mean_size": 15.7}, "r²SCAN against HSE06": {"on_each_member's_sign": {"agree": 2, "disagree": 0}, "on_each_pair's_order": {"agree": 1, "disagree": 0}, "mean_difference": -0.78, "mean_absolute_difference_as_percent_of_the_mean_size": 32.0, "mean_absolute_difference_in_changes_between_members_as_percent_of_their_mean_size": 4.0}}}, {"quantity": "the mean of the two charges' relaxation energies, in eV", "methods_and_checks": ["DFT, in supercells of 120 to 224 sites, with the screened hybrid HSE06, r²SCAN with 1/ε∞ of exact exchange (DD-r²SCAN), the middle-range hybrid HISS and plain r²SCAN. Each has its own band edges and its own curves, along the line between the two charges' minima. A small v is a vacancy. These missed their lab check: 20 in HSE06, mostly in GaN, were too large by 0.17 eV on average (53% of their mean), as an offset and not a factor, though changes within a host were good to 28%."], "members": [{"member": "N_i", "HSE06": 1.32, "DD-r²SCAN": 1.36, "HISS": 1.47, "r²SCAN": 1.09}, {"member": "Zr_i", "HSE06": 0.75, "DD-r²SCAN": 0.78, "HISS": 0.81, "r²SCAN": 0.69}], "agreement": {"margin": 0.03, "all methods": {"on_each_member's_sign": {"agree": 2, "disagree": 0}, "on_each_pair's_order": {"agree": 1, "disagree": 0}}, "DD-r²SCAN against HSE06": {"on_each_member's_sign": {"agree": 2, "disagree": 0}, "on_each_pair's_order": {"agree": 1, "disagree": 0}, "mean_difference": 0.035, "mean_absolute_difference_as_percent_of_the_mean_size": 3.4, "mean_absolute_difference_in_changes_between_members_as_percent_of_their_mean_size": 1.8}, "HISS against HSE06": {"on_each_member's_sign": {"agree": 2, "disagree": 0}, "on_each_pair's_order": {"agree": 1, "disagree": 0}, "mean_difference": 0.105, "mean_absolute_difference_as_percent_of_the_mean_size": 10.1, "mean_absolute_difference_in_changes_between_members_as_percent_of_their_mean_size": 15.8}, "r²SCAN against HSE06": {"on_each_member's_sign": {"agree": 2, "disagree": 0}, "on_each_pair's_order": {"agree": 1, "disagree": 0}, "mean_difference": -0.145, "mean_absolute_difference_as_percent_of_the_mean_size": 14.0, "mean_absolute_difference_in_changes_between_members_as_percent_of_their_mean_size": 29.8}}}, {"quantity": "the classical barrier to capturing an electron, in eV, where the level is in the gap and the curves give one under 2.5", "methods_and_checks": ["DFT, in supercells of 120 to 224 sites, with the screened hybrid HSE06, r²SCAN with 1/ε∞ of exact exchange (DD-r²SCAN), the middle-range hybrid HISS and plain r²SCAN. Each has its own band edges and its own curves, along the line between the two charges' minima. A small v is a vacancy. These missed their lab check: half of 16 in HSE06 were 0.12 to 2.3 eV where the measured activation energy is under 0.09, so a high one doesn't show that the real capture is slow."], "members": [{"member": "N_i", "note": "DD-r²SCAN's and r²SCAN's rest on an extended curve."}, {"member": "Zr_i"}]}, {"quantity": "the classical barrier to capturing a hole, in eV, where the level is in the gap and the curves give one under 2.5", "methods_and_checks": ["DFT, in supercells of 120 to 224 sites, with the screened hybrid HSE06, r²SCAN with 1/ε∞ of exact exchange (DD-r²SCAN), the middle-range hybrid HISS and plain r²SCAN. Each has its own band edges and its own curves, along the line between the two charges' minima. A small v is a vacancy. These missed their lab check: half of 16 in HSE06 were 0.12 to 2.3 eV where the measured activation energy is under 0.09, so a high one doesn't show that the real capture is slow."], "members": [{"member": "N_i", "HSE06": 0.0, "DD-r²SCAN": 0.0, "HISS": 0.0, "r²SCAN": 0.08}, {"member": "Zr_i", "note": "HSE06's is over 2.5."}]}]}